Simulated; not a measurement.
{"material": "Ni(001) on YTaO₄(010) (M′-fergusonite structure)", "family": "metal films on oxides and halides", "design": {"metal": "Ni(001)", "substrate": "YTaO4(010)"}, "interface": "Ni(001) on YTaO₄(010) (M′-fergusonite structure)", "metal_structure": "fcc", "model": "A clean film on a clean face, at 0 K. It is strained to a common cell with at least six of its atoms to a layer, and never to a smaller one or a multiple of that, even where the two lattices match, so it usually meets the face at many different sites. The work of adhesion is the work to part them, or twice the metal's surface energy if that is less. The contact angle follows from it by the Young–Dupré equation.", "method": "r²SCAN+rVV10 with PAW at 450 eV, in the DFT code. The learned potential PET-MAD searched for the face's reconstruction and the film's placing, and DFT relaxed the lowest that it found, with the ceramic's lower half held and the film's outer layers rigid. There is no dipole correction. Each material's crystal and surface energy, and an insulator's band edges, were calculated once beforehand, and aren't among this design's timed runs.", "check_against_measurements": {"summary": "The work of adhesion was compared with published wetting, mostly read at second hand (Harding 1970, Ogino 1973, Li 1992, Gladkikh 2015, and others). Nearly all is of liquid drops, whose works were divided by 0.78, the median ratio of the liquids' measured tensions to the calculated surface energies. On 46 pairs, changes were 0.73 J/m² off, against 0.84 for predicting none, but changes of substrate alone were no better than predicting none, and Fe, Co and Ni on silica came out about 1 J/m² too low. So the least change is supported only for a change of metal. A single contact angle, fitted to all pairs, does better, at 0.60. Pairs that reacted in the laboratory were left out, though some are allowed here, such as Ti on MgO. The angle was not scored, and the height and the barrier are unchecked. Three pairs that were found later, on Y₂O₃ and BaTiO₃, were missed by 0.4 to 0.6 J/m², and leave those figures nearly as they are. Only 16 of the listed crystals were compared, so the rest are unchecked, as are films of Sb, Bi and compounds.", "properties": {"work of adhesion": {"bar": "missed, with an error in a change of 0.73 J/m² where at most 0.45 was allowed, and 73% of signs right where 80% were needed", "least_change_taken_as_resolved": "0.8 J/m²"}}, "failed": {"a work of adhesion's change between two substrates": "an error in a change of 0.68 J/m², against a bar of 0.45 and 0.60 for predicting no change"}}, "warnings": ["The pair was screened for reactions by a potential with no spin, which can miss this metal's.", "There is no Hubbard U, and no spin unless the metal is a magnet, so electrons that pass to the oxide's cations are poorly described."], "work_of_adhesion_J_per_m2": 1.13, "work_to_part_J_per_m2": 1.13, "work_to_part_before_sides_relax_J_per_m2": 1.46, "work_to_part_by_PET_MAD_J_per_m2": 0.77, "given_back_as_sides_relax_J_per_m2": {"film": 0.1, "ceramic": 0.24}, "contact_angle_degrees": 128, "metal_surface_energy_J_per_m2": 2.91, "ceramic_surface_energy_mean_of_both_faces_J_per_m2": 1.03, "first_layer_above_highest_ceramic_atom_angstrom": 1.91, "first_layer_to_nearest_ceramic_atom": {"Ni–O": {"least_angstrom": 1.94, "mean_angstrom": 2.43, "film_atoms": 14, "film_atoms_near_the_least": 6, "near_means_within_angstrom": 0.35}, "Ni–Y": {"least_angstrom": 2.8, "mean_angstrom": 3.39, "film_atoms": 14, "film_atoms_near_the_least": 4, "near_means_within_angstrom": 0.35}, "Ni–Ta": {"least_angstrom": 3.33, "mean_angstrom": 3.75, "film_atoms": 14, "film_atoms_near_the_least": 8, "near_means_within_angstrom": 0.35}}, "in_the_top_angstrom_of_a_cell_of_the_bare_face": "2 O and 1 Y", "area_angstrom2": 80.5, "film_principal_strains": [-0.0032, -0.04], "angle_as_laid_between_film_shortest_in_plane_bond_and_face_shortest_repeat_degrees": 18.3, "k_mesh": [5, 2, 1], "electron_barrier_with_HSE06_edges_eV": 1.22, "ceramic_HSE06_gap_on_its_mesh_eV": 5.75, "barrier_range_over_the_middle_atoms_eV": 0.14, "barrier_definition": "The bulk's HSE06 conduction edge, lined up on the electrostatic potential at the slab's middle atoms, less the slab's r²SCAN+rVV10 Fermi level. The range is the span of those atoms' line-ups. That span is between single sites of a thin, relaxed slab, and isn't the mean's error. In 173 test designs the innermost atoms alone moved the mean by at most about 0.25 eV.", "bulk_HSE06_and_r2SCAN_edges_seconds_on_16_CPUs": 59, "crystals": ["YTaO₄ is indexed in P2/c, with a = 5.103 Å, b = 5.430 Å, c = 5.291 Å, β = 96.4°, as DFT relaxed it. It started from the Crystallography Open Database's entry 1535553, which PET-MAD relaxed first."], "structure_relaxed_by_PET_MAD": {"cell_angstrom": [[-5.291, 0.0, 0.0], [1.715, -15.212, 0.0], [0.0, 0.0, 28.196]], "elements": ["O", "O", "O", "O", "O", "O", "Y", "Y", "Y", "Ta", "Ta", "Ta", "O", "O", "O", "O", "O", "O", "O", "O", "O", "O", "O", "O", "Ta", "Ta", "Ta", "Y", "Y", "Y", "O", "O", "O", "O", "O", "O", "O", "O", "O", "O", "O", "O", "Y", "Y", "Y", "Ta", "Ta", "Ta", "O", "O", "O", "O", "O", "O", "O", "O", "O", "O", "O", "O", "Ta", "Ta", "Ta", "Y", "Y", "Y", "O", "O", "O", "O", "O", "O", "Ni", "Ni", "Ni", "Ni", "Ni", "Ni", "Ni", "Ni", "Ni", "Ni", "Ni", "Ni", "Ni", "Ni", "Ni", "Ni", "Ni", "Ni", "Ni", "Ni", "Ni", "Ni", "Ni", "Ni", "Ni", "Ni", "Ni", "Ni", "Ni", "Ni", "Ni", "Ni", "Ni", "Ni", "Ni", "Ni", "Ni", "Ni", "Ni", "Ni", "Ni", "Ni", "Ni", "Ni", "Ni", "Ni", "Ni", "Ni", "Ni", "Ni", "Ni", "Ni", "Ni", "Ni", "Ni", "Ni"], "positions_angstrom": [[-1.434, -8.698, 5.5], [-2.006, -3.627, 5.5], [-0.863, -13.768, 5.5], [0.503, -6.514, 5.5], [-0.068, -1.444, 5.5], [1.075, -11.585, 5.5], [-2.825, -10.142, 6.436], [-3.397, -5.071, 6.436], [-3.968, -0.0, 6.436], [-0.466, -7.606, 6.614], [-1.037, -2.536, 6.614], [0.106, -12.677, 6.614], [0.927, -8.824, 7.355], [0.355, -3.753, 7.355], [1.498, -13.894, 7.355], [-1.858, -6.388, 7.354], [-2.429, -1.318, 7.354], [-1.286, -11.459, 7.354], [-4.52, -6.439, 8.155], [-5.092, -1.368, 8.155], [-3.949, -11.51, 8.155], [-1.702, -8.773, 8.156], [-2.273, -3.702, 8.156], [-1.13, -13.844, 8.156], [-3.111, -7.606, 8.85], [-3.683, -2.535, 8.85], [-2.54, -12.676, 8.85], [-0.18, -10.141, 9.198], [-0.751, -5.071, 9.198], [-1.323, -0.0, 9.198], [-2.448, -6.348, 10.042], [-3.02, -1.277, 10.042], [-1.877, -11.418, 10.042], [-3.774, -8.864, 10.042], [-4.345, -3.794, 10.042], [-3.202, -13.935, 10.042], [-1.132, -8.866, 10.999], [-1.698, -3.803, 11.009], [-0.533, -13.958, 11.023], [0.175, -6.324, 11.017], [-0.375, -1.268, 11.008], [0.773, -11.415, 11.003], [-2.824, -10.142, 11.749], [-3.404, -5.059, 11.761], [-3.959, -0.014, 11.761], [-0.508, -7.585, 12.182], [-1.033, -2.536, 12.183], [0.154, -12.699, 12.186], [0.94, -8.769, 12.878], [0.424, -3.679, 12.884], [1.627, -13.812, 12.908], [-1.975, -6.467, 12.908], [-2.485, -1.386, 12.887], [-1.294, -11.512, 12.883], [-4.641, -6.45, 13.693], [-5.124, -1.333, 13.674], [-3.93, -11.473, 13.663], [-1.715, -8.808, 13.66], [-2.225, -3.732, 13.679], [-0.994, -13.825, 13.705], [-3.176, -7.641, 14.302], [-3.676, -2.534, 14.292], [-2.466, -12.637, 14.307], [-0.177, -10.14, 14.614], [-0.797, -5.09, 14.762], [-1.264, 0.018, 14.763], [-2.498, -6.408, 15.534], [-2.907, -1.344, 15.517], [-1.737, -11.436, 15.555], [-3.91, -8.842, 15.548], [-4.444, -3.728, 15.514], [-3.137, -13.88, 15.536], [-7.336, -3.105, 17.48], [-5.282, -1.95, 17.48], [-8.367, -0.922, 17.356], [-6.354, -5.221, 17.548], [-9.546, -4.132, 17.355], [-5.387, -7.344, 17.477], [-8.455, -6.319, 17.344], [-6.517, -10.762, 17.306], [-4.385, -9.503, 17.308], [-7.434, -8.54, 17.464], [-5.514, -12.922, 17.478], [-8.758, -11.726, 17.462], [-4.552, -15.048, 17.546], [-7.74, -13.945, 17.342], [-8.956, -2.528, 19.175], [-6.829, -1.441, 19.211], [-4.648, -0.37, 19.182], [-7.973, -4.686, 19.181], [-5.792, -3.613, 19.211], [-6.945, -6.876, 19.206], [-4.75, -5.783, 19.168], [-8.098, -10.133, 19.156], [-5.93, -9.069, 19.152], [-3.793, -7.954, 19.165], [-7.112, -12.314, 19.164], [-4.973, -11.198, 19.151], [-6.156, -14.484, 19.166], [-3.96, -13.391, 19.205], [-7.382, -3.072, 20.963], [-5.237, -1.985, 20.963], [-8.383, -0.898, 20.963], [-6.381, -5.245, 20.963], [-9.527, -4.158, 20.963], [-5.38, -7.418, 20.963], [-8.526, -6.331, 20.963], [-6.524, -10.678, 20.963], [-4.379, -9.591, 20.963], [-7.525, -8.504, 20.963], [-5.524, -12.851, 20.963], [-8.67, -11.764, 20.963], [-4.523, -15.024, 20.963], [-7.669, -13.937, 20.963], [-8.955, -2.528, 22.696], [-6.81, -1.442, 22.696], [-4.664, -0.355, 22.696], [-7.954, -4.701, 22.696], [-5.809, -3.615, 22.696], [-6.953, -6.874, 22.696], [-4.808, -5.788, 22.696], [-8.098, -10.134, 22.696], [-5.952, -9.048, 22.696], [-3.807, -7.961, 22.696], [-7.097, -12.307, 22.696], [-4.952, -11.221, 22.696], [-6.096, -14.48, 22.696], [-3.951, -13.394, 22.696]]}, "structure_relaxed_by_DFT": {"cell_angstrom": [[-5.291, 0.0, 0.0], [1.715, -15.212, 0.0], [0.0, 0.0, 28.196]], "elements": ["O", "O", "O", "O", "O", "O", "Y", "Y", "Y", "Ta", "Ta", "Ta", "O", "O", "O", "O", "O", "O", "O", "O", "O", "O", "O", "O", "Ta", "Ta", "Ta", "Y", "Y", "Y", "O", "O", "O", "O", "O", "O", "O", "O", "O", "O", "O", "O", "Y", "Y", "Y", "Ta", "Ta", "Ta", "O", "O", "O", "O", "O", "O", "O", "O", "O", "O", "O", "O", "Ta", "Ta", "Ta", "Y", "Y", "Y", "O", "O", "O", "O", "O", "O", "Ni", "Ni", "Ni", "Ni", "Ni", "Ni", "Ni", "Ni", "Ni", "Ni", "Ni", "Ni", "Ni", "Ni", "Ni", "Ni", "Ni", "Ni", "Ni", "Ni", "Ni", "Ni", "Ni", "Ni", "Ni", "Ni", "Ni", "Ni", "Ni", "Ni", "Ni", "Ni", "Ni", "Ni", "Ni", "Ni", "Ni", "Ni", "Ni", "Ni", "Ni", "Ni", "Ni", "Ni", "Ni", "Ni", "Ni", "Ni", "Ni", "Ni", "Ni", "Ni", "Ni", "Ni", "Ni", "Ni"], "positions_angstrom": [[-1.434, -8.698, 5.5], [-2.006, -3.627, 5.5], [-0.863, -13.768, 5.5], [0.503, -6.514, 5.5], [-0.068, -1.444, 5.5], [1.075, -11.585, 5.5], [-2.825, -10.142, 6.436], [-3.397, -5.071, 6.436], [-3.968, -0.0, 6.436], [-0.466, -7.606, 6.614], [-1.037, -2.536, 6.614], [0.106, -12.677, 6.614], [0.927, -8.824, 7.355], [0.355, -3.753, 7.355], [1.498, -13.894, 7.355], [-1.858, -6.388, 7.354], [-2.429, -1.318, 7.354], [-1.286, -11.459, 7.354], [-4.52, -6.439, 8.155], [-5.092, -1.368, 8.155], [-3.949, -11.51, 8.155], [-1.702, -8.773, 8.156], [-2.273, -3.702, 8.156], [-1.13, -13.844, 8.156], [-3.111, -7.606, 8.85], [-3.683, -2.535, 8.85], [-2.54, -12.676, 8.85], [-0.18, -10.141, 9.198], [-0.751, -5.071, 9.198], [-1.323, -0.0, 9.198], [-2.448, -6.348, 10.042], [-3.02, -1.277, 10.042], [-1.877, -11.418, 10.042], [-3.774, -8.864, 10.042], [-4.345, -3.794, 10.042], [-3.202, -13.935, 10.042], [-1.134, -8.867, 10.967], [-1.702, -3.801, 10.975], [-0.537, -13.955, 10.988], [0.18, -6.327, 10.985], [-0.37, -1.269, 10.974], [0.776, -11.414, 10.968], [-2.824, -10.141, 11.77], [-3.405, -5.06, 11.78], [-3.959, -0.01, 11.78], [-0.51, -7.585, 12.17], [-1.035, -2.535, 12.169], [0.153, -12.696, 12.172], [0.938, -8.772, 12.844], [0.423, -3.674, 12.839], [1.633, -13.8, 12.856], [-1.988, -6.479, 12.853], [-2.492, -1.392, 12.838], [-1.294, -11.507, 12.846], [-4.658, -6.448, 13.657], [-5.134, -1.324, 13.636], [-3.946, -11.468, 13.621], [-1.701, -8.812, 13.619], [-2.224, -3.743, 13.638], [-0.986, -13.828, 13.661], [-3.176, -7.643, 14.27], [-3.679, -2.532, 14.258], [-2.469, -12.634, 14.274], [-0.178, -10.139, 14.608], [-0.799, -5.089, 14.774], [-1.266, 0.023, 14.772], [-2.506, -6.406, 15.476], [-2.878, -1.381, 15.479], [-1.766, -11.43, 15.516], [-3.885, -8.844, 15.511], [-4.477, -3.684, 15.48], [-3.132, -13.879, 15.478], [-7.342, -3.119, 17.485], [-5.283, -1.941, 17.485], [-8.378, -0.9, 17.346], [-6.358, -5.23, 17.558], [-9.536, -4.161, 17.346], [-5.386, -7.346, 17.483], [-8.493, -6.295, 17.323], [-6.499, -10.732, 17.311], [-4.41, -9.539, 17.308], [-7.438, -8.537, 17.45], [-5.523, -12.923, 17.483], [-8.762, -11.733, 17.444], [-4.552, -15.041, 17.556], [-7.704, -13.977, 17.322], [-8.957, -2.53, 19.159], [-6.827, -1.45, 19.198], [-4.649, -0.371, 19.186], [-7.974, -4.688, 19.186], [-5.796, -3.609, 19.198], [-6.957, -6.877, 19.188], [-4.762, -5.788, 19.178], [-8.1, -10.135, 19.152], [-5.949, -9.062, 19.147], [-3.79, -7.959, 19.152], [-7.119, -12.312, 19.152], [-4.958, -11.21, 19.146], [-6.146, -14.483, 19.177], [-3.95, -13.394, 19.186], [-7.384, -3.073, 20.972], [-5.239, -1.986, 20.972], [-8.385, -0.9, 20.972], [-6.383, -5.246, 20.972], [-9.529, -4.16, 20.972], [-5.382, -7.419, 20.972], [-8.528, -6.333, 20.972], [-6.526, -10.679, 20.972], [-4.381, -9.592, 20.972], [-7.527, -8.506, 20.972], [-5.526, -12.852, 20.972], [-8.672, -11.765, 20.972], [-4.525, -15.025, 20.972], [-7.671, -13.938, 20.972], [-8.957, -2.53, 22.705], [-6.812, -1.443, 22.705], [-4.666, -0.356, 22.705], [-7.956, -4.703, 22.705], [-5.811, -3.616, 22.705], [-6.955, -6.876, 22.705], [-4.81, -5.789, 22.705], [-8.1, -10.136, 22.705], [-5.954, -9.049, 22.705], [-3.809, -7.962, 22.705], [-7.099, -12.309, 22.705], [-4.954, -11.222, 22.705], [-6.098, -14.482, 22.705], [-3.953, -13.395, 22.705]]}, "run_times": ["search of a film's placings with PET-MAD (128 atoms): 88 s on 16 vCPUs (AMD EPYC).", "r²SCAN+rVV10 relaxation of a slab (128 atoms): 822 s on 60 vCPUs (Intel Xeon).", "r²SCAN+rVV10 relaxation of a slab, 4 runs (56 to 72 atoms): 62 to 469 s each on 16 vCPUs (AMD EPYC).", "r²SCAN+rVV10 levels of a slab (128 atoms): 232 s on 60 vCPUs (AMD EPYC)."]}